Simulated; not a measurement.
{"formula": "Ba3PtAu", "space_group": "Cmmm", "property": "electric field gradients and quadrupole couplings", "method": {"name": "r²SCAN", "program": "dft", "known_error": "These runs use's own PAW data, which differ from the ground state's."}, "notes": ["The gradients are for atoms at rest. Vzz is the tensor's principal value of largest size. A coupling is the size of eQVzz/h, for the isotope's tabulated quadrupole moment Q (Stone, IAEA, INDC(NDS)-0833, 2021). A site's number counts its element's sites in the structure's order.", "Spin–orbit coupling is left out, which can move the gradients at and beside Pt and Au. In our tests it moved some heavy elements' by next to nothing, and Bi's in Bi₂Se₃ by over half.", "We haven't compared a gradient at Pt with measurement, so the known error doesn't cover it."], "caution": "Some of these results are doubtful; see the notes after them.", "values": {"sites": {"Ba1": {"Vzz_1e21_V_per_m2": 4.29, "asymmetry": 0.87, "isotope": "137Ba", "quadrupole_coupling_size_MHz": 24.5, "highest_NQR_line_MHz": 13.7}, "Ba2": {"Vzz_1e21_V_per_m2": 5.92, "asymmetry": 0.65, "isotope": "137Ba", "quadrupole_coupling_size_MHz": 33.8, "highest_NQR_line_MHz": 18.0}, "Pt": {"Vzz_1e21_V_per_m2": -10.7, "asymmetry": 0.5}, "Au1": {"Vzz_1e21_V_per_m2": 5.03, "asymmetry": 0.56, "Vzz_axis": "along a", "isotope": "197Au", "quadrupole_coupling_size_MHz": 66.5, "highest_NQR_line_MHz": 35.0}, "Au2": {"Vzz_1e21_V_per_m2": -29.4, "asymmetry": 0.21, "Vzz_axis": "along a", "isotope": "197Au", "quadrupole_coupling_size_MHz": 389, "highest_NQR_line_MHz": 196}}}, "structure": {"cell": {"a": 11.088, "b": 15.576, "c": 4.501}, "sites": [["Ba", "4i", 0, 0.3501, 0], ["Ba", "8q", 0.1822, 0.1235, 0.5], ["Pt", "4e", 0.25, 0.25, 0], ["Au", "2a", 0, 0, 0], ["Au", "2c", 0.5, 0, 0.5]], "relaxed_in": "r²SCAN", "starting_structure": "a calculated one from the Alexandria database"}, "ground_state": {"method": "r²SCAN", "program": "dft", "energy_above_hull_meV_per_atom": 69, "magnetic_order": "none"}, "notes_on_the_results": {"notes": ["By Löwdin's projections in the DFT code, Au1's d orbitals hold 9.76 electrons, and dxy + dx²−y² − (dxz + dyz)/2 − dz² is 0.00, with z along the axis of Vzz; Au2's d orbitals hold 9.72 electrons, and dxy + dx²−y² − (dxz + dyz)/2 − dz² is −0.03, with z along the axis of Vzz. These counts move charge from anions to cations, so they compare only between sites with like neighbours, and to about 0.03 electron. A positive imbalance makes Vzz more positive, but uneven p orbitals, which aren't counted, often outweigh it.", "The gradient at Pt is what is left of large parts that cancel.", "The gradient at Au1 and Au2 is less sure than the known error says. Those of linear gold(I) were 11 to 38% too small, and those of square-planar gold(III) up to 1.9 mm/s off, most of all where the measured one is near zero.", "At Ba1, Ba2 and Pt, a coarser mesh of k-points may change the gradient by up to a quarter, or by 0.04 × 10²¹ V/m² where it is small.", "Where the asymmetry is near 1, Vzz's sign and axis say little."]}, "run_times": {"this_property": ["r²SCAN single point with electric field gradients (10 atoms, 1,080 k-points): 7.7 min on 4 vCPUs (Intel Xeon).", "r²SCAN single point with electric field gradients on a coarser k-mesh as a check (10 atoms, 480 k-points): 75 s on 4 vCPUs (Intel Xeon).", "r²SCAN single point (10 atoms, 288 k-points): 16 s on 16 vCPUs (AMD EPYC).", "Together these used 40 vCPU-minutes."]}}